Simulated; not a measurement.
{"formula": "Rb2Pt(CN)4", "space_group": "Imma", "property": "point defect", "of": {"defect": "interstitial Rb"}, "method": {"name": "r²SCAN supercell at one k-point, searched from several starting structures in PBEsol, relaxed in VASP, given its energies by single points in our DFT code, corrected for its size, and set against HSE06's band edges", "program": "VASP 6.6.1 for the supercells' structures, with our DFT code for their energies, our DFT code for the band edges and the permittivity, and pydefect 0.10.1 for the correction", "known_error": "This sort of defect wasn't checked systematically, but donors' levels deeper than 0.1 eV were 0.4 eV from measured ones on average, and anion vacancies' 0.6 eV; formation energies were 0.5 eV off for Schottky and Frenkel pairs, nearly all in halides, and a like calculation of neutral oxygen vacancies was 0.8 eV off. All those tests but the oxygen vacancies' had VASP's energies for the supercells, and not our DFT code's. The cells weren't relaxed again in our DFT code, which would usually change the energies only slightly."}, "notes": ["Charges from +1 to −1 were calculated, in a supercell of 66 atoms whose images lie 11.2 Å apart. There, at one mean-value k-point, away from Γ, VASP relaxed six defect structures with PBEsol, and then, with r²SCAN, the best at each charge that the defect held. A relaxation stops, often at its first step in the second functional, once it is predicted to gain under 4 meV more in the first or 8 meV in the second, and that gain is counted. One that runs out of steps may have up to 50 meV left. The size correction (after Kumagai and Oba) uses a static permittivity of 4.6 to 5.6 by axis.", "Only its likeliest places were calculated, so a lower one may have been missed. Only the nearest neighbours are listed, so longer bonds may be left out. In such a compound of Pt, HSE06's gap may be too wide as well as too narrow, and the levels' depths err with it. The edges' error also passes into the formation energies of charged states, and of those with a shallow or localised carrier.", "The remaining notes are on the crystal's structure and ground state.", "The gap in r²SCAN is typically 20 to 30% too narrow, by our tests.", "With spin–orbit coupling a gap in r²SCAN is usually too narrow, so it needn't be nearer the real one than the gap without."], "caution": "Some of these results are doubtful; see the notes after them.", "values": {"host_band_gap_eV": 3.48, "stable_charges": [1, 0], "further_charges_may_be_stable": true, "transition_levels": [{"charges": "+1/0", "above_valence_band_eV": null, "below_conduction_band_eV": null}], "formation_energy_with_fermi_level_at_valence_band_top_eV": {"+1": -3.17, "0": null}, "formation_energy_with_fermi_level_in_mid_gap_eV": -1.43, "growth_for_these_energies": {"chemical_potentials_from_elements_at_0_K_eV": {"Rb": -1.31}, "in_equilibrium_with": ["elemental C", "elemental Pt", "solid Rb₂CN₂ from the Materials Project"]}}, "structure": {"cell": {"a": 7.435, "b": 11.167, "c": 11.184}, "sites": [["Rb", "4a", 0, 0, 0], ["Rb", "4e", 0, 0.25, 0.7221], ["Pt", "4c", 0.25, 0.25, 0.25], ["C", "8g", 0.25, 0.0727, 0.25], ["C", "8i", 0.2373, 0.25, 0.0733], ["N", "8g", 0.25, 0.5315, 0.25], ["N", "8i", 0.2206, 0.25, 0.9699]], "relaxed_in": "r²SCAN", "starting_structure": "a measured one from the Crystallography Open Database"}, "ground_state": {"method": "r²SCAN", "program": "our DFT code", "energy_above_hull_meV_per_atom": 0, "magnetic_order": "none"}, "notes_on_the_results": {"notes": ["Aligned by the mean electrostatic potential, HSE06's valence-band top lies 0.56 eV below r²SCAN's, and its conduction-band bottom 0.33 eV above r²SCAN's, whose gap is 2.60 eV with the supercell's settings. These values leave out spin–orbit coupling, which narrows the ground state's gap by 0.19 eV. Unless it is said below, a deep level stays put while those edges move, so its depth changes by that edge's shift.", "The formation energies and levels are from single points in our DFT code with r²SCAN, at the same k-point, on the structures that VASP relaxed: the perfect cell's and the defect's at a charge of +1. The elements' energies are our DFT code's too, as the chemical potentials are. The structures, the spins, the orbitals that decide which states count and the band masses are VASP's. So are r²SCAN's own gap and band edges above.", "The level (+1/0) isn't settled: at a charge of 0, no state was found that holds its electron, but with a calculated band mass of 0.65 free-electron masses that would be bound too tightly for a hydrogen-like model. It isn't known whether the defect can turn negative.", "At a charge of +1, it has 8 N at 3.19 to 3.32 Å and 8 C at 3.42 to 3.47 Å.", "By these energies the crystal can't form from N₂ at 1000 K and 1 bar (−1.03 eV for N), so the growth that needs the least of that gas is taken, whether or not it is the best. From its element at 0 K, whatever else that would form, it costs 1.32 eV less.", "These further numbers aren't settled. With a calculated band mass of 0.65 free-electron masses, a hydrogen-like model would bind the electron at a charge of 0 by roughly 0.35 eV, though it doesn't hold for so tight an orbit.", "These numbers aren't settled, and are only for information. With the Fermi level at the valence-band top, the formation energy came out at 0.06 eV or less at a charge of 0. A bound isn't a run's energy, but that of the next charge with a weakly bound carrier added.", "With the Fermi level less than 3.17 eV above the valence-band top its energy is below zero, so it would form until it had pushed the Fermi level back."]}, "run_times": {"this_property": ["Our DFT code, HSE06 single point with band energies (22 atoms, 3×3×3 k-mesh, bands at 1 k-point): 1.8 min on 16 vCPUs (AMD EPYC).", "Our DFT code, r²SCAN single point with band energies (22 atoms, 45 k-points, bands at 4 k-points): 14 s on 4 vCPUs (AMD EPYC).", "Our DFT code, r²SCAN DFPT Γ-point phonons, permittivity and Born charges with their ground state (22 atoms, 32 k-points, further k-points of its own for the field's response): 7 s on one H100 GPU.", "pydefect, finite-size charge corrections, 6 runs: 2 to 3 s each on 4 vCPUs (AMD EPYC), summing to 16 s.", "Our DFT code, r²SCAN single point, 2 runs (1 k-point): 27 s (66 atoms) and 32 s (67 atoms, charged cell) on 4 vCPUs (Intel Xeon).", "Its runs, timed or not, include those on the perfect crystal, and any on an element, but not those behind its hull of competing phases."]}}